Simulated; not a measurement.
{"formula": "Ca2FeTeO6", "space_group": "P-1", "property": "band gap and magnetic moments under pressure", "method": {"name": "r²SCAN+U (U = 2.5 eV on Fe), from cells of slightly less and more volume with the shape and atoms relaxed, at 0 K", "program": "dft", "known_error": "In our tests of r²SCAN on nine mostly stiff crystals without moments, the gap's dE/d ln V was on average 1.0 eV from the measured one and its dE/dP 7 meV per GPa, though a soft crystal's error per GPa can be many times that, and those tests say nothing of a magnet's slopes."}, "notes": ["The slopes leave out spin–orbit coupling, which can change them.", "The remaining notes are on the crystal's structure and ground state.", "In our tests on oxides, the gap in r²SCAN with a U missed measured ones by 0.5 eV on average, and was about as often too wide as too narrow.", "r²SCAN+U can choose the wrong magnetic order, or give one to a crystal that really has none."], "caution": "Some of these results are doubtful; see the notes after them.", "values": {"gap_slope_with_pressure_meV_per_GPa": null, "gap_slope_with_log_volume_eV": null, "least_direct_gap_slope_with_log_volume_eV": null, "log_moment_slope_with_log_volume": 0.04, "hydrostatic_bulk_modulus_GPa": 134}, "structure": {"cell": {"a": 5.531, "b": 5.502, "c": 5.529, "alpha": 118.97, "beta": 91.73, "gamma": 118.85}, "sites": [["Ca", "2i", 0.2704, 0.5022, 0.7416], ["Fe", "1a", 0, 0, 0], ["Te", "1f", 0.5, 0, 0.5], ["O", "2i", 0.1653, 0.538, 0.2834], ["O", "2i", 0.309, 0.1098, 0.3111], ["O", "2i", 0.3334, 0.1224, 0.8023]], "relaxed_in": "r²SCAN+U (U = 2.5 eV on Fe)", "starting_structure": "a calculated one from the Alexandria database"}, "ground_state": {"method": "r²SCAN+U", "program": "dft", "energy_above_hull_meV_per_atom": 56, "band_gap_eV": 1.79, "band_gap_with_spin_orbit_eV": 1.8, "magnetic_order": "antiferromagnetic"}, "notes_on_the_results": {"notes": ["With 2% less and more volume (steps of 0.02 in ln V), and the shape and atoms relaxed, in the same magnetic order, the pressure changes by +2.82 and −2.53 GPa, which is a bulk modulus of 134 GPa. Each 1% of volume changes a by 0.20%, b by 0.32% and c by 0.34%, and the angles too.", "The r²SCAN+U gap changes by +25 meV when squeezed and by −17 meV when stretched. Those make no single slope. The squeezed side alone gives a dE/d ln V of −1.27 eV and the stretched side −0.83, and neither counts as a result.", "The least direct gap changes by +30 meV when squeezed and by −20 meV when stretched. Those make no single slope. The squeezed side alone gives a dE/d ln V of −1.52 eV and the stretched side −1.00, and neither counts as a result.", "The integral of the spin density's size, which is 0.40 μB per atom, changes by −0.08% when squeezed and by +0.08% when stretched, so d ln m/d ln V is 0.04."]}, "run_times": {"this_property": ["r²SCAN+U relaxation in a fixed cell, 11 runs (20 atoms, 150 k-points, spin-polarised): from 36 s (2 steps) to 82 s (4 steps) on 16 vCPUs (AMD EPYC), summing to 9.8 min.", "r²SCAN+U single point with band energies, 3 runs (20 atoms, 150 k-points, spin-polarised): from 35 s (bands at 63 k-points) to 40 s (bands at 83 k-points) on 16 vCPUs (AMD EPYC), summing to 1.9 min.", "Together these used 3.1 vCPU-hours."]}}